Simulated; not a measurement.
{"material": "amorphous AlTaO₄ on Ge₇Sn", "family": "amorphous insulators on silicon, germanium and other cubic channels", "design": {"channel": "Ge7Sn", "host": "Al", "guest": "Ta", "share": 0.5, "nitrogen": 0}, "what": "one cell of amorphous AlTaO₄", "formula": "Al18Ta18O72", "method": "Quenched from the melt with the learned potential PET-MAD, which also gave the vibrations, and relaxed with its cell in r²SCAN (our DFT code). The gap with vibrations is from one snapshot, so its difference from the gap at rest is noisy. A gap is at Γ. It passes over one filled level for every 20 anions, and up to as many empty ones that are spread over fewer than ten atoms. The optical permittivity is from r²SCAN in VASP.", "check_against_measurements": {"summary": "This method failed its check, against internal photoemission from one group on 12 channels and photoemission from seven groups on silicon. Between channels, a change in the insulator's conduction edge over the channel's valence edge was 0.68 eV off (root mean square), where 0.5 was allowed and predicting no change gives 0.70. A change of insulator was 0.69 eV off for electrons, against 0.64, and 0.87 for holes, against 0.92. Without silica, both were about twice as far off as predicting no change. Against internal photoemission, the conduction edges of insulators other than silica lay 0.5 eV too low on silicon, on average, and 0.5 eV too high on germanium. Barriers for holes were 0.7 eV too high on average, and Al₂O₃'s and HfO₂'s on silicon 0.9 to 2.3 eV too high. Nine of the alloy channels weren't compared, SiGe among them. The channel's gap, which the barrier for electrons subtracts, is unchecked, as are the density, the permittivity and the bonds.", "properties": {}}, "caveats": ["By our own rule, a cell is partly crystallised if its cations' strongest Bragg peak is over half a perfect crystal's. Glassy ones have 0.15 to 0.4 of it, and some lie between.", "The hybrid's gaps of these glasses can miss those of real films by about 2 eV either way. Silica's is 9.9 eV against a measured 8.9 (Afanas'ev and Stesmans, 2000)."], "quench_ps": 13.8, "partly_crystallised": false, "density_g_cm3": 5.367, "optical_permittivity_zz": 3.263, "gap_ev": {"r2scan": 4.123, "hse06": 5.279, "dielectric_dependent_pbe0": 6.609, "dielectric_dependent_pbe0_with_vibrations": 6.359}, "cations": {"Al": {"anions_around": 4.333, "median_bond_angstrom": 1.781}, "Ta": {"anions_around": 5.667, "median_bond_angstrom": 1.963}}, "largest_force_left_ev_angstrom": 0.033, "structure_from_learned_potential": {"lattice_angstrom": [[11.479, 0.0, 0.0], [0.0, 11.479, 0.0], [0.0, 0.0, 11.479]], "sites_fractional": [["Ta", 0.7658, 0.6503, 0.4781], ["Al", 0.4887, 0.7456, 0.4401], ["Ta", 0.9034, 0.8324, 0.6779], ["O", 0.2657, 0.0104, 0.3197], ["Al", 0.0537, 0.0078, 0.5383], ["O", 0.2409, 0.5003, 0.2255], ["Al", 0.1453, 0.2455, 0.0461], ["O", 0.4691, 0.6776, 0.8251], ["O", 0.4335, 0.1585, 0.426], ["O", 0.1114, 0.3862, 0.0888], ["O", 0.24, 0.6923, 0.7588], ["Ta", 0.8378, 0.5184, 0.2417], ["O", 0.5236, 0.3202, 0.5879], ["O", 0.927, 0.9088, 0.5171], ["O", 0.7596, 0.509, 0.3831], ["O", 0.7787, 0.7506, 0.6105], ["O", 0.8686, 0.3397, 0.2514], ["O", 0.4205, 0.8858, 0.4151], ["Al", 0.6528, 0.5538, 0.0689], ["Ta", 0.097, 0.5397, 0.1388], ["Al", 0.2606, 0.9109, 0.4537], ["Al", 0.1523, 0.3874, 0.5438], ["O", 0.4688, 0.2567, 0.0752], ["O", 0.1533, 0.7006, 0.1666], ["Ta", 0.0178, 0.1103, 0.7909], ["O", 0.4128, 0.0574, 0.9256], ["O", 0.6001, 0.0912, 0.8058], ["Al", 0.1574, 0.7885, 0.6675], ["Ta", 0.227, 0.8129, 0.0676], ["O", 0.3302, 0.9305, 0.0947], ["O", 0.002, 0.5359, 0.2758], ["O", 0.9722, 0.0058, 0.9084], ["O", 0.31, 0.4776, 0.8964], ["O", 0.9273, 0.5345, 0.0788], ["O", 0.2718, 0.8045, 0.5677], ["Ta", 0.3171, 0.5228, 0.3648], ["O", 0.0374, 0.7279, 0.586], ["Ta", 0.5997, 0.235, 0.7023], ["O", 0.5769, 0.7008, 0.0593], ["Ta", 0.4061, 0.7757, 0.7119], ["Ta", 0.7751, 0.0258, 0.2723], ["O", 0.0626, 0.9178, 0.6964], ["O", 0.93, 0.9835, 0.2552], ["O", 0.9148, 0.4596, 0.8412], ["O", 0.7242, 0.341, 0.7205], ["Ta", 0.9164, 0.6058, 0.9218], ["Ta", 0.4168, 0.3617, 0.9528], ["O", 0.043, 0.4104, 0.6454], ["O", 0.3297, 0.915, 0.7607], ["O", 0.3196, 0.6856, 0.9988], ["O", 0.2116, 0.0289, 0.5485], ["Ta", 0.1103, 0.0337, 0.2557], ["O", 0.4043, 0.6568, 0.3505], ["O", 0.7217, 0.8931, 0.1775], ["O", 0.8752, 0.2984, 0.5249], ["O", 0.6915, 0.1372, 0.6044], ["O", 0.8983, 0.7812, 0.0228], ["O", 0.0541, 0.1013, 0.4083], ["O", 0.8326, 0.1313, 0.3998], ["O", 0.0335, 0.1861, 0.2151], ["O", 0.4172, 0.1289, 0.6775], ["Al", 0.2315, 0.6073, 0.8858], ["O", 0.8084, 0.945, 0.7421], ["O", 0.7377, 0.1491, 0.1802], ["Al", 0.2707, 0.139, 0.6388], ["Ta", 0.7288, 0.7874, 0.057], ["Al", 0.006, 0.8906, 0.9978], ["O", 0.6361, 0.719, 0.4134], ["O", 0.5019, 0.3121, 0.8314], ["O", 0.0804, 0.3404, 0.4146], ["O", 0.6889, 0.8809, 0.9351], ["O", 0.0426, 0.2227, 0.9354], ["O", 0.5397, 0.8913, 0.7385], ["Al", 0.6673, 0.9537, 0.8005], ["Ta", 0.9679, 0.2456, 0.3565], ["Al", 0.4654, 0.6445, 0.9698], ["O", 0.9339, 0.7184, 0.8015], ["O", 0.9621, 0.1022, 0.6227], ["O", 0.9127, 0.2427, 0.7705], ["O", 0.1151, 0.8775, 0.3935], ["O", 0.5145, 0.4998, 0.0097], ["O", 0.2222, 0.5152, 0.4946], ["O", 0.0925, 0.9228, 0.1272], ["O", 0.0938, 0.5929, 0.9587], ["O", 0.2098, 0.1258, 0.1284], ["O", 0.4813, 0.7104, 0.5847], ["Al", 0.8294, 0.1504, 0.5539], ["Al", 0.767, 0.2922, 0.1361], ["Al", 0.4478, 0.0189, 0.7801], ["Ta", 0.3723, 0.1138, 0.0642], ["O", 0.2842, 0.2523, 0.9737], ["O", 0.4102, 0.3956, 0.3864], ["O", 0.4785, 0.0657, 0.1881], ["O", 0.7506, 0.6443, 0.176], ["O", 0.267, 0.2811, 0.5661], ["O", 0.8092, 0.2917, 0.9974], ["Al", 0.92, 0.3133, 0.9078], ["Al", 0.0025, 0.7898, 0.4483], ["O", 0.1345, 0.8289, 0.9369], ["O", 0.8192, 0.5321, 0.5975], ["Al", 0.4096, 0.2911, 0.4976], ["O", 0.7527, 0.6127, 0.9558], ["Ta", 0.4726, 0.0305, 0.3436], ["Ta", 0.8785, 0.397, 0.6606], ["O", 0.631, 0.005, 0.3678], ["O", 0.1694, 0.1399, 0.7541], ["O", 0.8888, 0.7064, 0.3884], ["O", 0.705, 0.4342, 0.1512]]}, "structure_after_r2scan": {"lattice_angstrom": [[11.131, -0.133, -0.102], [-0.133, 11.47, 0.302], [-0.102, 0.302, 11.871]], "sites_fractional": [["Ta", 0.7748, 0.6473, 0.4794], ["Al", 0.4933, 0.7493, 0.4454], ["Ta", 0.9038, 0.8328, 0.6804], ["O", 0.2807, 0.0187, 0.3296], ["Al", 0.0476, 0.0297, 0.5377], ["O", 0.2517, 0.4975, 0.2157], ["Al", 0.1371, 0.235, 0.0591], ["O", 0.4759, 0.6696, 0.8196], ["O", 0.4478, 0.1684, 0.4258], ["O", 0.1101, 0.3792, 0.0936], ["O", 0.2409, 0.6997, 0.7637], ["Ta", 0.8366, 0.5076, 0.238], ["O", 0.52, 0.325, 0.5883], ["O", 0.9379, 0.9181, 0.5186], ["O", 0.7729, 0.5136, 0.3799], ["O", 0.7833, 0.7562, 0.6014], ["O", 0.8684, 0.3321, 0.2378], ["O", 0.4278, 0.891, 0.4275], ["Al", 0.652, 0.5491, 0.0676], ["Ta", 0.0992, 0.533, 0.1329], ["Al", 0.2674, 0.915, 0.4624], ["Al", 0.1405, 0.3827, 0.5314], ["O", 0.4933, 0.2444, 0.0477], ["O", 0.1619, 0.6941, 0.1628], ["Ta", 0.0132, 0.1056, 0.7884], ["O", 0.3949, 0.047, 0.9251], ["O", 0.5939, 0.0892, 0.8134], ["Al", 0.1769, 0.8323, 0.6949], ["Ta", 0.2368, 0.8087, 0.0674], ["O", 0.3432, 0.9226, 0.1094], ["O", 0.0051, 0.5306, 0.2676], ["O", 0.9669, 0.0083, 0.9142], ["O", 0.3065, 0.4814, 0.8994], ["O", 0.9238, 0.5299, 0.0768], ["O", 0.2789, 0.8137, 0.5791], ["Ta", 0.3147, 0.5296, 0.3563], ["O", 0.0513, 0.7572, 0.6117], ["Ta", 0.5899, 0.2321, 0.7031], ["O", 0.5734, 0.6941, 0.0546], ["Ta", 0.4123, 0.7715, 0.7081], ["Ta", 0.7704, 0.0133, 0.2702], ["O", 0.0557, 0.9417, 0.7147], ["O", 0.9325, 0.9793, 0.2656], ["O", 0.9166, 0.4562, 0.843], ["O", 0.7155, 0.3381, 0.733], ["Ta", 0.9118, 0.5964, 0.9199], ["Ta", 0.4168, 0.3591, 0.9434], ["O", 0.0392, 0.4035, 0.637], ["O", 0.3145, 0.9087, 0.7591], ["O", 0.3234, 0.6887, 0.9912], ["O", 0.2085, 0.03, 0.5536], ["Ta", 0.119, 0.019, 0.2555], ["O", 0.3983, 0.6701, 0.3575], ["O", 0.721, 0.8914, 0.1709], ["O", 0.8401, 0.311, 0.5344], ["O", 0.6801, 0.1361, 0.6093], ["O", 0.898, 0.7792, 0.0252], ["O", 0.0653, 0.0962, 0.3965], ["O", 0.8336, 0.1357, 0.3987], ["O", 0.042, 0.1763, 0.2008], ["O", 0.4141, 0.1271, 0.6807], ["Al", 0.2294, 0.6114, 0.8857], ["O", 0.8092, 0.9494, 0.7385], ["O", 0.7408, 0.1425, 0.1809], ["Al", 0.2663, 0.1447, 0.6377], ["Ta", 0.7282, 0.7862, 0.0561], ["Al", 0.0074, 0.8918, 0.0017], ["O", 0.6411, 0.718, 0.4128], ["O", 0.4812, 0.3132, 0.8166], ["O", 0.0604, 0.3292, 0.4129], ["O", 0.6871, 0.8804, 0.9334], ["O", 0.0446, 0.2186, 0.9381], ["O", 0.5339, 0.8948, 0.7416], ["Al", 0.6689, 0.9577, 0.8015], ["Ta", 0.9687, 0.2288, 0.3345], ["Al", 0.4659, 0.6361, 0.9608], ["O", 0.9244, 0.7194, 0.8057], ["O", 0.9584, 0.1205, 0.6139], ["O", 0.9085, 0.239, 0.7729], ["O", 0.1308, 0.8713, 0.3862], ["O", 0.5163, 0.4924, 0.0028], ["O", 0.2072, 0.5117, 0.4724], ["O", 0.0931, 0.9157, 0.1318], ["O", 0.0932, 0.5948, 0.9613], ["O", 0.2193, 0.1124, 0.1321], ["O", 0.4874, 0.7096, 0.5877], ["Al", 0.8161, 0.1592, 0.5471], ["Al", 0.7584, 0.2875, 0.1276], ["Al", 0.4361, 0.0149, 0.7866], ["Ta", 0.38, 0.1101, 0.0603], ["O", 0.2838, 0.251, 0.9885], ["O", 0.4165, 0.4093, 0.3859], ["O", 0.4811, 0.0785, 0.1953], ["O", 0.7502, 0.6371, 0.1703], ["O", 0.2632, 0.2805, 0.5528], ["O", 0.8048, 0.292, 0.9951], ["Al", 0.9185, 0.3048, 0.9057], ["Al", 0.0182, 0.7992, 0.467], ["O", 0.1386, 0.8392, 0.9422], ["O", 0.8118, 0.5354, 0.6037], ["Al", 0.412, 0.2972, 0.49], ["O", 0.7471, 0.6078, 0.9535], ["Ta", 0.4686, 0.0399, 0.3462], ["Ta", 0.87, 0.3925, 0.661], ["O", 0.6341, 0.9967, 0.3677], ["O", 0.1675, 0.1498, 0.7509], ["O", 0.91, 0.7086, 0.4082], ["O", 0.6963, 0.4256, 0.1513]]}, "run_times": ["r²SCAN and HSE06 on the channel's crystal in our DFT code (8 atoms): 55 s on 16 vCPUs (Intel Xeon).", "melt, quench and vibrations of the glass with PET-MAD, 6 runs (108 atoms): 1,697 to 1,790 s each on 4 vCPUs (AMD EPYC).", "r²SCAN relaxation of the glass in our DFT code, 6 runs (108 atoms): 125 to 575 s each on 16 vCPUs (AMD EPYC).", "levels of the glass in our DFT code, once with HSE06 and twice with dielectric-dependent PBE0, 6 runs (108 atoms): 189 to 618 s each on 16 vCPUs (AMD EPYC, Intel Xeon).", "melt and quench of the insulator on the channel with PET-MAD, 10 runs (242 atoms): 576 to 2,138 s each on 16 vCPUs (AMD EPYC, Intel Xeon).", "r²SCAN relaxation of the stack in our DFT code, 10 runs (242 atoms): 226 to 485 s each on 16 vCPUs (AMD EPYC, Intel Xeon)."]}